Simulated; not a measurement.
{"formula": "Na3PmBi2Te6", "space_group": "C2/m", "property": "refractive index and optical absorption", "method": {"name": "r²SCAN+rVV10 by independent particles, moved to HSE06's gap, without excitons, local fields, phonons or spin–orbit coupling", "program": "Our DFT code (and our DFT code for the ground state's spin–orbit coupling)", "known_error": "We have no test with 4f electrons held in the core, and in our tests on 54 other crystals with direct gaps over 1.2 eV, it missed the refractive index measured below the gap by 3% on average."}, "notes": ["The 4f electrons of Pm are held in the core, so every transition from or to them is missing, and the real crystal can absorb light below these onsets.", "The onsets share the error of HSE06's gap. In our tests on 56 compounds of Tl, Pb or Bi, HSE06 without spin–orbit coupling missed the measured gap by 0.5 eV on average, and was usually too wide.", "Coordinates of k are in the reciprocal axes of the conventional cell.", "The remaining notes are on the crystal's structure and ground state.", "Pm is calculated as trivalent, with its 4f electrons held in the core, so their moment and levels are left out. Its PAW file is pslibrary's, regenerated with an added f projector that was set by agreement with VASP.", "Without spin–orbit coupling, the gap in r²SCAN+rVV10 of a compound of Pb, Bi or Po can be far wider than the real one, as it is in PbTe and Bi₂Te₃.", "With spin–orbit coupling a gap in r²SCAN+rVV10 is usually too narrow, so it needn't be nearer the real one than the gap without."], "values": {"refractive_index_at_long_wavelengths": 3.2, "electronic_permittivity": 10.3, "refractive_index_at_589_nm": 4.01, "refractive_index_at_589_nm_by_polarisation": {"perpendicular to the ab plane": 3.54, "along b": 4.25, "along a": 4.26}, "birefringence_at_long_wavelengths": 0.291, "birefringence_at_589_nm": 0.72, "abbe_number": null, "onset_of_direct_absorption_at_1_per_μm_eV": 2.44, "onset_above_band_gap_eV": 0.2, "onset_of_direct_absorption_at_10_per_μm_eV": 2.51, "direct_absorption_at_589_nm_per_μm": 0, "efficiency_of_an_ideal_solar_cell_0.5_μm_thick_by_direct_absorption_percent": 12.2}, "structure": {"cell": {"a": 7.758, "b": 13.431, "c": 7.896, "beta": 109.07}, "sites": [["Na", "2a", 0, 0, 0], ["Na", "4g", 0, 0.3305, 0], ["Pm", "2d", 0, 0.5, 0.5], ["Bi", "4h", 0, 0.1665, 0.5], ["Te", "4i", 0.2448, 0, 0.7418], ["Te", "8j", 0.2476, 0.332, 0.7398]], "relaxed_in": "r²SCAN+rVV10", "starting_structure": "a calculated one from the Alexandria database"}, "ground_state": {"method": "r²SCAN+rVV10", "program": "Our DFT code, and our DFT code for spin–orbit coupling", "energy_above_hull_meV_per_atom": 6, "magnetic_order_without_4f_moments": "none"}, "notes_on_the_results": {"notes": ["Every transition is moved up by 0.28 eV, which makes the least direct gap 2.44 eV, as in HSE06. The band gap in HSE06 is 2.24 eV, and without phonons nothing is absorbed between the two.", "The transition across r²SCAN+rVV10's least direct gap, at a point near k = (0.13, 0.49, 0.01), is allowed: its Kane energy 2|p|²/m is 2.52 eV, as a mean over polarisations.", "The polarisations' onsets lie close together: their spread, from where one reaches 1 per μm to where all do, is 0.08 eV.", "Up to 9 eV, the mean ε₂, smoothed by 0.1 eV, has peaks of 24 at 3.4 eV and 6.3 at 5.6 eV.", "The mean index rises by 2.0642 from 656 to 486 nm, for an Abbe number of 1.5, which doesn't count, since the crystal absorbs at or near those wavelengths.", "The mean indices, the absorption, its onsets and the efficiency are from n and k averaged over the three principal polarisations, whose permittivities are the eigenvalues of the complex tensor. The electronic permittivity is the mean of those eigenvalues in the static limit, and so needn't be the mean index squared.", "Sunlight (AM1.5G) offers 9.9 mA/cm² above the band gap of 2.24 eV, of which a film 500 nm thick on a mirror, with no reflection at its front, absorbs 6.9 by direct transitions. With only the radiative loss of a perfect absorber with that gap, a film's efficiency would be 12.2%.", "Spin–orbit coupling, which is left out, narrows the least direct gap by an estimated 0.78 eV, and may move the onsets by as much. The absorption at 589 nm could then be much stronger. A solar cell's efficiency could be far from this one. That estimate is from r²SCAN's gaps with and without the coupling, in our DFT code.", "The remaining notes are on the crystal's structure and ground state.", "The earlier builds can't add it with PAW files that hold 4f electrons in the core. The two runs' gaps are 1.23 eV with the coupling and 2.00 eV without it, and the gap that is given adds that change to the ground state's own."]}, "run_times": {"this_property": ["Our DFT code, HSE06 single point with band energies (12 atoms, 3×3×3 k-mesh, bands at 11 k-points): 5.7 min on 16 vCPUs (Intel Xeon).", "Our DFT code, r²SCAN+rVV10 single point with independent-particle optics (12 atoms, 45 k-points, 155 bands, k·p interpolation between the k-points): 2.2 min on 4 vCPUs (Intel Xeon).", "Our DFT code, r²SCAN+rVV10 single point with independent-particle optics (12 atoms, 45 k-points, 1 k-point for the optics, 29 empty bands): 67 s on 4 vCPUs (Intel Xeon).", "Together these used 1.7 vCPU-hours."]}}